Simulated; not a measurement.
{"formula": "K2RuCl2F4", "space_group": "C2/m", "property": "Bader charges", "method": {"name": "r²SCAN, with Bader's analysis of the density", "program": "our DFT code", "known_error": "In our tests on over 100 crystals, our DFT code's and VASP's mean charges of an element differed by 0.01 e in the median, and by about 0.3 e at most, in perchlorates, where our DFT code's match a calculation with all the electrons."}, "notes": ["A Bader charge is not an oxidation state: in a salt it's usually smaller, and in an alloy it also counts how the atoms share the space.", "Our own script averages the atoms' charges, and gives any maximum of the density on a bond between two like atoms of a non-metal or metalloid to those atoms.", "The remaining notes are on the crystal's structure and ground state.", "The crystal's structure is within 0.1 Å of space group I4/m.", "r²SCAN can choose the wrong magnetic order, or give one to a crystal that really has none."], "caution": "The crystal's structure or ground state is in some doubt; see the notes after the results.", "values": {"mean_charges_e": {"K": 0.9, "Ru": 1.97, "Cl": -0.56, "F": -0.66}, "mean_basin_volumes_Å3": {"K": 20.8, "Ru": 11.2, "Cl": 35.1, "F": 16.4}}, "structure": {"cell": {"a": 9.46, "b": 8.723, "c": 6.687, "beta": 134.7}, "sites": [["K", "4g", 0, 0.2495, 0], ["Ru", "2c", 0, 0, 0.5], ["Cl", "4h", 0, 0.2691, 0.5], ["F", "4i", 0.0556, 0, 0.2734], ["F", "4i", 0.2818, 0, 0.8251]], "relaxed_in": "r²SCAN", "starting_structure": "a calculated one from the Alexandria database"}, "ground_state": {"method": "r²SCAN", "program": "our DFT code", "energy_above_hull_meV_per_atom": 0, "magnetic_order": "antiferromagnetic", "kind_of_order_is_decided_in_this_method": false}, "notes_on_the_results": {"notes": ["The basins leave out 4% of the cell, where the density is under 0.001 electrons per bohr³.", "The remaining notes are on the crystal's structure and ground state.", "The crystal's relaxation began in space group I4/mmm with 9 atoms in the primitive cell, and didn't keep that symmetry.", "The magnetic order is undecided, since the lowest states are too close to rank with confidence.", "The gap depends on the order: in r²SCAN and on the same k-points, another state, with a net moment of 2.0 μB per formula unit, has a gap that is 0.06 eV narrower.", "Without a U, the gap in r²SCAN of a compound with moments on an open d shell can be several times too narrow.", "The ground state leaves out spin–orbit coupling, which is strong on Ru, and can change or remove the moments, and with them the order and any gap."]}, "run_times": {"this_property": ["Our DFT code, r²SCAN single point with Bader charges (36 atoms, 60 k-points, spin-polarised): 65 s on 16 vCPUs (AMD EPYC)."]}}